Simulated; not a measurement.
{"formula": "Gd2SnH2", "space_group": "I4/mmm", "property": "electric field gradients and quadrupole couplings", "method": {"name": "r²SCAN", "program": "dft", "known_error": "In our tests on 74 crystals, none a known magnet or with a U, 83 quadrupole couplings lay typically 10% from the measured ones, but small ones can be far off, and in four salts with nearly degenerate d orbitals Fe's Mössbauer splittings were mostly 1.6 to 3 times too large."}, "notes": ["The gradients are for atoms at rest. Vzz is the tensor's principal value of largest size. A coupling is the size of eQVzz/h, for the isotope's tabulated quadrupole moment Q (Stone, IAEA, INDC(NDS)-0833, 2021).", "Spin–orbit coupling is left out, which can move the gradients at and beside Gd and Sn. In our tests it moved some heavy elements' by next to nothing, and Bi's in Bi₂Se₃ by over half.", "The gradient at Gd is less sure than the known error says: in our tests on three metals, Gd's was 0.4 to 1.6 times the measured one.", "The gradients are those of the magnetic state, whose order, uneven filling of the orbitals or slight distortion can give a site a gradient or an asymmetry that the structure's symmetry forbids. Where it makes a site's atoms differ, the largest is given. An NQR line leaves out the hyperfine field of that order, which would split it.", "Our tests had no ²H.", "The remaining notes are on the crystal's structure and ground state.", "r²SCAN can choose the wrong magnetic order in a metal."], "caution": "Some of these results are doubtful; see the notes after them.", "values": {"sites": {"Gd": {"Vzz_1e21_V_per_m2": 5.99, "asymmetry": 0.01, "Vzz_axis": "along c", "isotope": "155Gd", "quadrupole_coupling_size_MHz": 184, "highest_NQR_line_MHz": 92.0}, "Sn": {"Vzz_1e21_V_per_m2": 7.24, "asymmetry": 0.34}, "H": {"Vzz_1e21_V_per_m2": -0.2, "asymmetry": 0.09, "isotope": "2H", "quadrupole_coupling_size_MHz": 0.014, "highest_NQR_line_MHz": 0.01}}}, "structure": {"cell": {"a": 4.017, "c": 10.96}, "sites": [["Gd", "4e", 0, 0, 0.3476], ["Sn", "2a", 0, 0, 0], ["H", "4d", 0, 0.5, 0.25]], "relaxed_in": "r²SCAN", "starting_structure": "a calculated one, made by putting other elements into a structure from the Materials Project or the Crystallography Open Database and relaxing it with the learned potential PET-OMat"}, "ground_state": {"method": "r²SCAN", "program": "dft", "energy_above_hull_meV_per_atom": 0, "magnetic_order": "antiferromagnetic"}, "notes_on_the_results": {"notes": ["At Sn and H, a coarser mesh of k-points may change the gradient by up to a quarter, or by 0.04 × 10²¹ V/m² where it is small.", "The remaining notes are on the crystal's structure and ground state.", "The crystal's relaxation moved far from the starting structure.", "In its magnetic order, a distortion strains the crystal by up to 0.2%, which is averaged out in the structure that is given."]}, "run_times": {"this_property": ["r²SCAN single point with electric field gradients, 2 runs (10 atoms, spin-polarised): 63 s (1,152 k-points) and 1.8 min (2,160 k-points) on 16 vCPUs (Intel Xeon)."]}}